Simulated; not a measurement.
{"formula": "TaCo2Cu", "space_group": "P4/mmm", "property": "magnetic ground state among collinear orders", "method": {"name": "r²SCAN", "program": "dft", "known_error": "On metals of V to Ni other than oxides and halides in our tests, it told rightly whether a magnet has a net moment or is an antiferromagnet in 82 of 96, made strong magnets' net moments 14% too large on average, and gave moments to 13 of 22 that have no magnetic order. Its competing phases and elements may have used any of our builds. Put on one zero, their energies agreed within 0.13 meV per atom in nine of ten, but about one magnetic run in fifty ended in another state."}, "notes": ["The moments are spins alone, and a site's is that within a sphere whose radius is about 0.4 of its atom's shortest bond.", "The values with spin–orbit coupling rest on a further run, with no atom moved and the spins started along c. All the others leave it out.", "r²SCAN puts the magnetic metals Cr, Fe and Co too low in energy beside many of their compounds, so one that has been made can seem unstable, most of all where that element is among its competing phases.", "Plain r²SCAN's moments in the antiferromagnetic metals that we tested were about right where the measured ones are large, but 1 to 2 μB too high where those are about 2 μB or less. Plain r²SCAN also gives moments, small or large, to many metals that have no magnetic order."], "caution": "Some of these results are doubtful; see the notes after them.", "structure": {"cell": {"a": 3.81, "c": 3.334}, "sites": [["Ta", "1a", 0, 0, 0], ["Co", "2e", 0, 0.5, 0.5], ["Cu", "1c", 0.5, 0.5, 0]], "relaxed_in": "r²SCAN", "starting_structure": "a calculated one from the Alexandria database"}, "values": {"magnetic_order": "antiferromagnetic", "kind_of_order_is_decided_in_this_method": true, "net_moment_μB_per_formula_unit": 0.0, "site_moments_μB": {"Co": [0.5, -0.5]}, "with_spin_orbit": {"sizes_of_spin_moments_μB": {"Co": 0.52}}, "without_it_on_the_same_k_points": {"sizes_of_spin_moments_μB": {"Co": 0.53}}, "list_of_orders": [{"order": "the ground state's order (spins opposed in all of the Co–Co pairs at 3.34 Å)", "energy_meV_per_magnetic_atom": -3.6}, {"order": "no moments", "energy_meV_per_magnetic_atom": 0}]}, "ground_state": {"method": "r²SCAN", "program": "dft", "energy_above_hull_meV_per_atom": 92}, "notes_on_the_results": {"notes": ["By their coarse meshes of k-points, the list's energies can be several meV off.", "Another structure of this formula, one built by analogy with a form of TaRh₂Cu, in space group Fm-3m, lies 58 meV per atom below the crystal.", "Spins are parallel out to 2.69 Å, and opposed in all of the Co–Co pairs at 3.33 Å and in none at 3.81 Å. The spins form alternating (001) layers, 3.3 Å apart. DFT often gives a metal weak moments that the real one lacks, so this one's may not be real.", "This is the lowest state found from eight collinear starts. The list's distances and energies, per Co, are from rougher runs with fewer k-points, on the structure relaxed from parallel spins. With the two compared states relaxed and with the full k-points, this state lies 4.2 meV per Co below the state without moments."]}}